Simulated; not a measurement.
{"formula": "RbIrF5", "space_group": "C2/c", "property": "effective masses", "method": {"name": "r²SCAN without spin–orbit coupling or phonons, as the bare bands' conductivity masses, averaged over each edge's carriers at 300 K", "program": "The DFT code and BoltzTraP2 26.3.1"}, "notes": ["A carrier's mass is the harmonic mean over directions.", "The distance to the next band is the least at one k-point, among the states within 0.1 eV of the edge.", "Spin–orbit coupling on its heavy atoms can change the masses markedly.", "The moments are held in their order, which a real crystal may have lost at 300 K. Another order, even of nearly the same energy, can halve or double a heavy mass.", "Values are capped at 50 mₑ. A heavier mass is only rough, and the interpolation's noise can make it far too light.", "The remaining notes are on the crystal's structure and ground state.", "With spin–orbit coupling a gap in r²SCAN is usually too narrow, so it needn't be nearer the real one than the gap without.", "The magnetic orders were compared without spin–orbit coupling, which is strong on Ir, and can change which is lowest.", "r²SCAN can choose the wrong magnetic order, or give one to a crystal that really has none."], "caution": "Some of these results are doubtful; see the notes after them.", "structure": {"cell": {"a": 7.877, "b": 7.886, "c": 7.488, "beta": 93.87}, "sites": [["Rb", "4e", 0, 0.4656, 0.25], ["Ir", "4a", 0, 0, 0], ["F", "4e", 0, 0.0933, 0.25], ["F", "8f", 0.0652, 0.2265, 0.5675], ["F", "8f", 0.2356, 0.0583, 0.9906]], "relaxed_in": "r²SCAN", "starting_structure": "a calculated one from the Alexandria database"}, "values": {"electron_mass_mₑ": "over 50", "electron_masses_by_direction_mₑ": {"along b": "over 50", "at 10° from [101]": "over 50", "at 13° from [10−1]": "over 50"}, "electron_density_of_states_mass_mₑ": 40, "effective_density_of_conduction_states_at_300_K_per_cm3": 6.4e+21, "distance_to_the_next_conduction_band_of_its_spin_eV": 0.0, "hole_mass_mₑ": 5.1, "hole_masses_by_direction_mₑ": {"along c": 1.8, "normal to the bc plane": 29, "along b": "over 50"}, "hole_density_of_states_mass_mₑ": 13, "effective_density_of_valence_states_at_300_K_per_cm3": 1.1e+21, "distance_to_the_next_valence_band_of_its_spin_eV": 0.0}, "ground_state": {"method": "r²SCAN", "program": "dft", "energy_above_hull_meV_per_atom": 13, "magnetic_order": "antiferromagnetic"}, "notes_on_the_results": {"notes": ["Electrons: 350 mₑ along b, 460 at 10° from [101] and 1400 at 13° from [10−1], with a harmonic mean of 520. Their density-of-states mass, with all bands and valleys, is 40.3 mₑ. Two bands of one spin meet at the edge, to within 5 meV.", "Holes: 1.81 mₑ along c, 28.8 normal to the bc plane and 8700 along b, with a harmonic mean of 5.12. Their density-of-states mass, with all bands and valleys, is 12.5 mₑ. Two bands of one spin meet at the edge, to within 5 meV.", "The gap of these bands, 0.89 eV, is well under HSE06's, 2.49, so their edges may be other states than the real ones, or have other shapes.", "The magnetic cell is twice as large as the crystal's primitive cell. That folds the bands, so the next band can be the same one, brought from another wavevector.", "The remaining notes are on the crystal's structure and ground state.", "The crystal lies 13 meV per atom above another structure of this formula, one built by analogy in space group P2_12_12_1.", "Without a U, the gap in r²SCAN of a compound with moments on an open d shell can be several times too narrow."], "on_the_method": {"known_error": "We have no test on magnets or on bands as narrow as its electrons' and holes', whose masses depend strongly on the functional, and whose real carriers often hop as small polarons."}}, "run_times": {"this_property": ["r²SCAN single point with band energies, 5 runs (28 atoms, 96 k-points, spin-polarised): from 28 s (bands at 1 k-point) to 3.0 min (bands at 320 k-points) on 16 vCPUs, summing to 8.0 min.", "BoltzTraP2, band interpolation and Boltzmann transport (28 atoms, 16 bands, 284 irreducible k-points): 5 s on 4 vCPUs (AMD EPYC).", "Together these used 2.1 vCPU-hours."]}}